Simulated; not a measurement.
{"formula": "C5H3N3OS", "space_group": "C2/c", "property": "band gap", "method": {"name": "HSE06, without phonons or spin–orbit coupling, but for the values that name the coupling", "program": "dft", "known_error": ""}, "notes": ["HSE06's band edges were sought on its k-mesh, at points where the ground state's bands lie at or near their edges, and where its own levels pointed to a narrower gap. So a place that symmetry doesn't fix is usually taken from those bands, and is only rough.", "Coordinates of k are in the reciprocal axes of the conventional cell."], "structure": {"cell": {"a": 12.229, "b": 6.141, "c": 16.308, "beta": 95.8}, "sites": [["C", "8f", 0.1239, 0.1042, 0.0033], ["C", "8f", 0.1329, 0.0318, 0.9199], ["C", "8f", 0.1375, 0.0055, 0.27], ["C", "8f", 0.1477, 0.1811, 0.3961], ["C", "8f", 0.1499, 0.2018, 0.3106], ["H", "8f", 0.1353, 0.0244, 0.7045], ["H", "8f", 0.1564, 0.3148, 0.4395], ["H", "8f", 0.16, 0.3543, 0.2794], ["O", "8f", 0.1304, 0.0138, 0.5636], ["N", "8f", 0.0965, 0.4899, 0.1386], ["N", "8f", 0.1013, 0.4072, 0.0776], ["N", "8f", 0.1054, 0.334, 0.0072], ["S", "8f", 0.1232, 0.2046, 0.836]], "relaxed_in": "r²SCAN+rVV10", "starting_structure": "a measured one from the Crystallography Open Database"}, "values": {"band_gap_eV": 3.32, "gap_type": "indirect", "valence_top_at": "Γ", "conduction_bottom_at": "zone-boundary point k = (1, 0, 0)", "least_direct_gap_eV": 3.57, "least_direct_gap_at": "near k = (0.39, 0, −0.11)", "band_gap_with_spin_orbit_eV": 3.32}, "ground_state": {"method": "r²SCAN+rVV10", "program": "dft", "energy_above_hull_meV_per_atom": 389, "band_gap_eV": 2.62, "magnetic_order": "none"}, "notes_on_the_results": {"notes": ["Spin–orbit coupling doesn't change the gap in r²SCAN on this structure, and so is taken not to change HSE06's.", "The remaining notes are on the crystal's structure and ground state.", "Its volume ends 5% smaller than in the measured structure from which it began. The calculation leaves out thermal and zero-point expansion."]}, "run_times": {"this_property": ["HSE06 single point with band energies (52 atoms, 24 k-points, bands at 4 k-points): 41 s on 32 vCPUs (Intel Xeon).", "r²SCAN single point, 2 runs (52 atoms): 5 s (16 k-points) and 38 s (72 k-points) on 16 vCPUs.", "r²SCAN single point with band energies, 3 runs (52 atoms, 16 k-points): from 15 s (bands at 11 k-points) to 18 s (bands at 46 k-points) on 16 vCPUs, summing to 50 s.", "r²SCAN+SOC single point with band energies (52 atoms, 16 k-points, with a search for the band edges over many further k-points): 15 s on 16 vCPUs (AMD EPYC).", "Together these used 51 vCPU-minutes.", "Of these, the runs added for a study of the band edges with spin–orbit coupling (methods run: r²SCAN, r²SCAN+SOC) used 29 vCPU-minutes.", "A calculation may also rest on runs that weren't added for it."]}}